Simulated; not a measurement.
{"formula": "NiRh4Ir2Pt2", "space_group": "C2/m", "property": "relaxed structure and formation energy", "method": {"name": "r²SCAN", "program": "dft", "known_error": "On magnetic metals in our tests, it missed measured formation enthalpies by 0.08 eV per atom and volumes by 2% on average. Its competing phases and elements may have used any of our builds. Put on one zero, their energies agreed within 0.13 meV per atom in nine of ten, but about one magnetic run in fifty ended in another state."}, "notes": ["A learned potential took the relaxation's first steps, and DFT finished it. No distortion of lower symmetry was looked for, except any that an order of spins or orbitals brings, so the crystal may be unstable against one.", "The values with spin–orbit coupling rest on a further run, with no atom moved and the spins started along c. All the others leave it out.", "The hull is built from a list of measured and predicted phases of these elements, in the same method. Most of those were relaxed by a learned potential and then loosely by DFT, which in a few left the potential's cell as it was.", "In our tests the cohesive energies of 22 transition metals missed by 0.4 eV per atom on average, and a compound carries its elements' errors in proportion.", "The states at the Fermi level are averaged over about 0.1 eV.", "A label such as Rh1 counts that element's sites, in the structure's order.", "The formation energy is relative to ferromagnetic fcc Ni, fcc Rh, fcc Ir and fcc Pt.", "Our list of phases has no other structure of this formula, so none was compared.", "r²SCAN can give a metal moments that are too large, or that the real one lacks, and can choose the wrong order."], "values": {"formation_energy_eV_per_atom": -0.003, "energy_above_hull_meV_per_atom": 57, "cohesive_energy_eV_per_atom": 5.78, "band_gap_eV": 0.0, "states_at_fermi_level_per_eV_per_atom": 1.14, "unenhanced_sommerfeld_coefficient_mJ_per_K2_per_mol_of_atoms": 2.69, "density_g_per_cm3": 16.53, "volume_Å3_per_atom": 13.9, "magnetic_order": "antiferromagnetic", "kind_of_order_is_decided_in_this_method": true, "net_moment_μB_per_formula_unit": 0.0, "formation_energy_with_spin_orbit_eV_per_atom": -0.01, "band_gap_with_spin_orbit_eV": 0.0, "states_at_fermi_level_with_spin_orbit_per_eV_per_atom": 1.16, "dimensions_of_bonding": 3, "is_polar": false, "nearest_neighbours_Å": {"Ni–Rh": 2.64, "Rh–Ir": 2.65, "Ir–Pt": 2.68}, "neighbours": {"Ni": "6 Rh (2 at 2.64 and 4 at 2.65 Å), 2 Pt at 2.69 Å and 4 Ir at 2.70 Å [cuboctahedron]", "Rh1": "1 Ni at 2.64 Å, 5 Rh (2 at 2.66, 2 at 2.77 and 1 at 2.79 Å), 3 Ir at 2.68 Å and 3 Pt (1 at 2.72 and 2 at 2.73 Å) [cuboctahedron]", "Rh2": "2 Ir at 2.65 and 2.66 Å, 2 Ni at 2.65 Å, 4 Rh (2 at 2.66, 1 at 2.79 and 1 at 2.83 Å) and 4 Pt (2 at 2.71 and 2 at 2.76 Å) [cuboctahedron]", "Ir": "5 Rh (1 at 2.65, 1 at 2.66 and 3 at 2.68 Å), 3 Pt (2 at 2.68 and 1 at 2.70 Å), 2 Ir at 2.69 Å and 2 Ni at 2.70 Å [cuboctahedron]", "Pt": "3 Ir (2 at 2.68 and 1 at 2.70 Å), 1 Ni at 2.69 Å, 1 Pt at 2.71 Å and 7 Rh at 2.71 to 2.76 Å [cuboctahedron]"}, "shortest_distances_of_other_pairs_Å": {"Ni–Ni": 3.82}, "lowest_mixture_of_other_formulas": [{"formula": "Rh2IrPt", "space_group": "P4/mmm", "share_of_atoms": 0.444, "formation_energy_eV_per_atom": -0.05, "structure_is_from": "our own calculations"}, {"formula": "Rh2Ir", "space_group": "Immm", "share_of_atoms": 0.333, "formation_energy_eV_per_atom": -0.025, "structure_is_from": "Alexandria"}, {"formula": "NiPt", "space_group": "P4/mmm", "share_of_atoms": 0.222, "formation_energy_eV_per_atom": -0.132, "structure_is_from": "the Materials Project"}], "energy_above_that_mixture_meV_per_atom": 57}, "structure": {"cell": {"a": 11.446, "b": 3.817, "c": 6.041, "beta": 108.55}, "sites": [["Ni", "2a", 0, 0, 0], ["Rh", "4i", 0.2177, 0, 0.3248], ["Rh", "4i", 0.4442, 0, 0.6784], ["Ir", "4i", 0.3335, 0, 0.0025], ["Pt", "4i", 0.1111, 0, 0.6687]], "relaxed_in": "r²SCAN", "before_relaxation": {"source": "a calculated one from the Alexandria database", "space_group": "C2/m", "cell": {"a": 11.57, "b": 3.85, "c": 6.101, "beta": 108.51}, "sites": [["Ni", "2a", 0, 0, 0], ["Rh", "4i", 0.2186, 0, 0.3254], ["Rh", "4i", 0.4441, 0, 0.678], ["Ir", "4i", 0.3336, 0, 0.0028], ["Pt", "4i", 0.1111, 0, 0.6688]]}}, "run_times": {"relaxation_and_ground_state": ["The learned potential PET-OMat, first guess at the structure, which DFT may not use (9 atoms): 7 s on 4 vCPUs (Intel Xeon).", "r²SCAN single point, 2 runs (9 atoms): 15 s (360 k-points, light settings) and 23 s (72 k-points, spin-polarised) on 4 vCPUs.", "r²SCAN single point, 14 runs (spin-polarised): from 10 s (9 atoms, 360 k-points, light settings) to 2.8 min (36 atoms, 120 k-points, light settings) on 16 vCPUs, summing to 8.6 min.", "r²SCAN relaxation, 2 runs (spin-polarised): 24 s (9 atoms, 360 k-points, 5 steps) and 64 s (18 atoms, 432 k-points, 4 steps) on 16 vCPUs (AMD EPYC).", "r²SCAN single point with band energies (18 atoms, 432 k-points, bands at 239 k-points, spin-polarised): 92 s on 16 vCPUs (Intel Xeon).", "r²SCAN single point with density of states (18 atoms, 108 k-points, 864-point k-mesh for the density of states, spin-polarised): 48 s on 16 vCPUs (AMD EPYC).", "r²SCAN+SOC single point with density of states (18 atoms, 108 k-points, 864-point k-mesh for the density of states): 3.4 min on 16 vCPUs (AMD EPYC).", "Together these used 4.3 vCPU-hours."]}}